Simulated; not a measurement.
{"formula": "K2CdHfTe4", "space_group": "P2/m", "property": "Bader charges", "method": {"name": "r²SCAN+rVV10, with Bader's analysis of the density", "program": "our DFT code", "known_error": "In our tests on over 100 crystals, our DFT code's and VASP's mean charges of an element differed by 0.01 e in the median, and by about 0.3 e at most, in perchlorates, where our DFT code's match a calculation with all the electrons."}, "notes": ["Sites are numbered by element in the order of the structure's list, and are given only where an element's atoms differ by 0.05 e or more.", "A Bader charge is not an oxidation state: in a salt it's usually smaller, and in an alloy it also counts how the atoms share the space.", "Our own script averages the atoms' charges, and gives any maximum of the density on a bond between two like atoms of a non-metal or metalloid to those atoms.", "The values leave out spin–orbit coupling."], "caution": "The crystal's structure or ground state is in some doubt; see the notes after the results.", "values": {"mean_charges_e": {"K": 0.78, "Cd": 0.71, "Hf": 1.91, "Te": -1.05}, "charges_of_unlike_sites_e": {"Te1": -0.98, "Te2": -1.11}, "mean_basin_volumes_Å3": {"K": 22.3, "Cd": 20.1, "Hf": 15.5, "Te": 45.4}}, "structure": {"cell": {"a": 7.661, "b": 4.265, "c": 8.423, "beta": 108.06}, "sites": [["K", "1a", 0, 0, 0], ["K", "1e", 0.5, 0.5, 0], ["Cd", "1f", 0, 0.5, 0.5], ["Hf", "1g", 0.5, 0, 0.5], ["Te", "2m", 0.2426, 0, 0.6941], ["Te", "2n", 0.2838, 0.5, 0.2938]], "relaxed_in": "r²SCAN+rVV10", "starting_structure": "a calculated one from the Alexandria database"}, "ground_state": {"method": "r²SCAN+rVV10", "program": "our DFT code", "energy_above_hull_meV_per_atom": 36, "magnetic_order": "none"}, "notes_on_the_results": {"notes": ["The remaining notes are on the crystal's structure and ground state.", "In r²SCAN+rVV10, a gap as narrow as this crystal's is often half the real one, or less."]}, "run_times": {"this_property": ["Our DFT code, r²SCAN+rVV10 single point with Bader charges (8 atoms, 144 k-points): 38 s on 4 vCPUs (Intel Xeon)."]}}